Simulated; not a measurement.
{"formula": "Li4Ba2TlBi3", "space_group": "P-4m2", "property": "relaxed structure and formation energy", "method": {"name": "r²SCAN+rVV10", "program": "our DFT code"}, "notes": ["A learned potential took the relaxation's first steps, and DFT finished it. No distortion of lower symmetry was looked for, except any that an order of spins or orbitals brings, so the crystal may be unstable against one.", "The values with spin–orbit coupling rest on a further run, with no atom moved and the spins started along c. All the others leave it out. In our tests on six compounds, our DFT code and VASP differed by 0.01 eV per atom on average in the coupling's effect on the formation energy.", "The hull is built from a list of measured and predicted phases of these elements, in the same method. Most of those were relaxed by a learned potential and then loosely by DFT, which in a few left the potential's cell as it was.", "Without spin–orbit coupling, which lowers free atoms of Tl, Pb, Bi and Po, the cohesive energy is too high.", "The states at the Fermi level are averaged over about 0.1 eV.", "A label such as Li1 counts that element's sites, in the structure's order.", "The formation energy is relative to bcc Li, bcc Ba, hcp Tl and rhombohedral Bi.", "Our list of phases has no other structure of this formula, so none was compared."], "caution": "Some of these results are doubtful; see the notes after them.", "structure": {"cell": {"a": 4.901, "c": 11.609}, "sites": [["Li", "1a", 0, 0, 0], ["Li", "1b", 0.5, 0.5, 0], ["Li", "2g", 0, 0.5, 0.3682], ["Ba", "2g", 0, 0.5, 0.7648], ["Tl", "1c", 0.5, 0.5, 0.5], ["Bi", "1d", 0, 0, 0.5], ["Bi", "2g", 0, 0.5, 0.132]], "relaxed_in": "r²SCAN+rVV10", "before_relaxation": {"source": "a calculated one from the Alexandria database", "space_group": "P-4m2", "cell": {"a": 4.988, "c": 11.576}, "sites": [["Li", "1a", 0, 0, 0], ["Li", "1b", 0.5, 0.5, 0], ["Li", "2g", 0, 0.5, 0.3726], ["Ba", "2g", 0, 0.5, 0.7638], ["Tl", "1c", 0.5, 0.5, 0.5], ["Bi", "1d", 0, 0, 0.5], ["Bi", "2g", 0, 0.5, 0.1318]]}}, "values": {"formation_energy_eV_per_atom": -0.759, "energy_above_hull_meV_per_atom": 49, "cohesive_energy_eV_per_atom": 2.85, "band_gap_eV": 0.0, "states_at_fermi_level_per_eV_per_atom": 0.38, "unenhanced_sommerfeld_coefficient_mJ_per_K2_per_mol_of_atoms": 0.89, "density_g_per_cm3": 6.75, "volume_Å3_per_atom": 27.88, "magnetic_order": "ferromagnetic", "kind_of_order_is_decided_in_this_method": false, "net_moment_μB_per_formula_unit": 0.7, "formation_energy_with_spin_orbit_eV_per_atom": -0.771, "band_gap_with_spin_orbit_eV": 0.0, "dimensions_of_bonding": 3, "is_polar": false, "nearest_neighbours_Å": {"Li–Bi": 2.74, "Li–Tl": 2.89, "Ba–Bi": 3.67}, "neighbours": {"Li1 and Li2": "4 Bi at 2.89 Å, 4 Li at 3.47 Å and 4 Ba at 3.67 Å", "Li3": "3 Bi (1 at 2.74 and 2 at 2.89 Å), 2 Tl at 2.89 Å and 4 Ba at 3.79 Å", "Ba": "6 Bi (4 at 3.67 and 2 at 3.93 Å), 8 Li (4 at 3.67 and 4 at 3.79 Å) and 2 Tl at 3.93 Å [1 more Bi at 4.26 Å]", "Tl": "4 Li at 2.89 Å, 4 Bi at 3.47 Å and 4 Ba at 3.93 Å [distorted cuboctahedron]", "Bi1": "4 Li at 2.89 Å, 4 Tl at 3.47 Å and 4 Ba at 3.93 Å [distorted cuboctahedron]", "Bi2": "5 Li (1 at 2.74 and 4 at 2.89 Å) and 4 Ba at 3.67 Å [1 more Ba at 4.26 Å]"}, "lowest_mixture_of_other_formulas": [{"formula": "Li4Ba3Bi4", "space_group": "Immm", "share_of_atoms": 0.55, "formation_energy_eV_per_atom": -0.953, "structure_is_from": "the Materials Project"}, {"formula": "Li4BaBi2", "space_group": "R-3m", "share_of_atoms": 0.35, "formation_energy_eV_per_atom": -0.811, "structure_is_from": "Alexandria"}, {"formula": "Tl", "share_of_atoms": 0.1}], "energy_above_that_mixture_meV_per_atom": 49}, "notes_on_the_results": {"notes": ["The magnetic order is undecided, since no order with opposed spins was tried. DFT often gives a metal weak moments that the real one lacks, so this one's may not be real.", "Its states at the Fermi level have no value with spin–orbit coupling, since the ground state and the further runs with it and without it don't all have the same net moment, which may or may not be the coupling's doing."], "on_the_method": {"known_error": "On compounds with a large volume per atom in our tests, it missed measured formation enthalpies by 0.06 eV per atom and volumes by 1.7% on average. Its competing phases and elements may have used any of our builds. Put on one zero, their energies agreed within 0.13 meV per atom in nine of ten, but about one magnetic run in fifty ended in another state."}}, "run_times": {"relaxation_and_ground_state": ["The learned potential PET-MAD, first guess at the structure, which DFT may not use (10 atoms): 15 s on 4 vCPUs (AMD EPYC).", "Our DFT code, r²SCAN+rVV10 single point, 5 runs (10 atoms): from 14 s (147 k-points, light settings) to 33 s (294 k-points) on 4 vCPUs (Intel Xeon), summing to 2.1 min.", "Our DFT code, r²SCAN+rVV10 single point (10 atoms, 294 k-points, spin-polarised): 21 s on 16 vCPUs (Intel Xeon).", "Our DFT code, r²SCAN+rVV10 relaxation, 2 runs (10 atoms, spin-polarised): 27 s (128 k-points, 6 steps) and 49 s (294 k-points, 5 steps) on 16 vCPUs (Intel Xeon).", "Our DFT code, r²SCAN+rVV10 single point with band energies (10 atoms, 294 k-points, bands at 102 k-points, spin-polarised): 39 s on 16 vCPUs (Intel Xeon).", "Our DFT code, r²SCAN+rVV10 single point with density of states (10 atoms, 72 k-points, 576-point k-mesh for the density of states, spin-polarised): 24 s on 16 vCPUs (Intel Xeon).", "Our DFT code, r²SCAN+rVV10+SOC single point with density of states (10 atoms, 72 k-points, 576-point k-mesh for the density of states): 44 s on 16 vCPUs (Intel Xeon).", "Together these used 64 vCPU-minutes."]}}